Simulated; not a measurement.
{"formula": "SrSnV2O8", "space_group": "P-3m1", "property": "electric field gradients and quadrupole couplings", "method": {"name": "r²SCAN", "program": "dft", "known_error": "In our tests on 74 crystals, 83 quadrupole couplings of various elements lay typically 10% from the measured ones, and within 25% four times in five, though small ones can be far off."}, "notes": ["The gradients are for atoms at rest. Vzz is the tensor's principal value of largest size. A coupling is the size of eQVzz/h, for the isotope's tabulated quadrupole moment Q (Stone, IAEA, INDC(NDS)-0833, 2021). A site's number counts its element's sites in the structure's order.", "Spin–orbit coupling is left out, which can move the gradients at and beside Sn. In our tests it moved some heavy elements' by next to nothing, and Bi's in Bi₂Se₃ by over half.", "The remaining notes are on the crystal's structure and ground state.", "In our tests on thirteen oxides of pentavalent V, the gap in r²SCAN was from 13% narrower than the measured one to 30% wider, and more often wider."], "caution": "The crystal's structure or ground state is in some doubt; see the notes after the results.", "values": {"sites": {"Sr": {"Vzz_1e21_V_per_m2": -10.5, "asymmetry": 0.0, "isotope": "87Sr", "quadrupole_coupling_size_MHz": 77.4, "highest_NQR_line_MHz": 12.9}, "Sn": {"Vzz_1e21_V_per_m2": -5.31, "asymmetry": 0.0}, "V": {"Vzz_1e21_V_per_m2": -0.006, "asymmetry": 0.0, "Vzz_axis": "along c (towards a neighbouring O)", "isotope": "51V", "quadrupole_coupling_size_MHz": 0.0077, "highest_NQR_line_MHz": 0.0017}, "O1": {"Vzz_1e21_V_per_m2": 0.35, "asymmetry": 0.0, "isotope": "17O", "quadrupole_coupling_size_MHz": 0.216, "highest_NQR_line_MHz": 0.065}, "O2": {"Vzz_1e21_V_per_m2": 6.62, "asymmetry": 0.07, "isotope": "17O", "quadrupole_coupling_size_MHz": 4.1, "highest_NQR_line_MHz": 1.23}}}, "structure": {"cell": {"a": 5.564, "c": 6.874}, "sites": [["Sr", "1a", 0, 0, 0], ["Sn", "1b", 0, 0, 0.5], ["V", "2d", "1/3", "2/3", 0.2363], ["O", "2d", "1/3", "2/3", 0.999], ["O", "6i", 0.1617, 0.8383, 0.3102]], "relaxed_in": "r²SCAN", "starting_structure": "a calculated one from the Alexandria database"}, "ground_state": {"method": "r²SCAN", "program": "dft", "energy_above_hull_meV_per_atom": 33, "magnetic_order": "none"}, "notes_on_the_results": {"notes": ["By Löwdin's projections, V's d orbitals hold 3.26 electrons, and dxy + dx²−y² − (dxz + dyz)/2 − dz² is −0.15, with z along the axis of Vzz. These counts move charge from anions to cations, so they compare only between sites with like neighbours, and to about 0.03 electron. A positive imbalance makes Vzz more positive, but uneven p orbitals, which aren't counted, often outweigh it.", "The remaining notes are on the crystal's structure and ground state.", "The crystal lies 33 meV per atom above another structure of this formula, one built by analogy with a form of SrSnP₂O₈, in space group C2/c."]}, "run_times": {"this_property": ["r²SCAN single point with electric field gradients (12 atoms, 288 k-points): 15 s on 4 vCPUs (AMD EPYC).", "r²SCAN single point (12 atoms, 288 k-points): 13 s on 4 vCPUs (AMD EPYC).", "Together these used 1.9 vCPU-minutes."]}}